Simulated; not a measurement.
{"formula": "AgCuI2", "space_group": "Pmn2_1", "property": "band gap", "method": {"name": "HSE06, without phonons or spin–orbit coupling, but for the values that name the coupling", "program": "dft", "known_error": "In our tests on 80 compounds of Cu or Ag, HSE06 missed the measured gap by 0.35 eV on average, and was usually too narrow."}, "notes": ["The change that spin–orbit coupling makes to the gap is from HSE06 made self-consistent with it.", "The remaining notes are on the crystal's structure and ground state.", "r²SCAN binds monovalent Cu in halides too weakly against divalent Cu and the metal, by 0.3 to 0.5 eV for each Cu atom in our tests against measurement. So it makes the real CuCl, CuBr and CuI unstable, and halides with less Cu too stable."], "structure": {"cell": {"a": 4.337, "b": 8.924, "c": 6.263}, "sites": [["Ag", "2a", 0, 0.1398, 0], ["Cu", "2a", 0, 0.6148, 0.0111], ["I", "2a", 0, 0.3943, 0.7404], ["I", "2a", 0, 0.861, 0.7908]], "relaxed_in": "r²SCAN+rVV10", "starting_structure": "a calculated one from the Alexandria database"}, "values": {"band_gap_eV": 2.44, "gap_type": "direct", "valence_top_at": "Γ", "conduction_bottom_at": "Γ", "least_direct_gap_eV": 2.44, "band_gap_with_spin_orbit_eV": 2.2, "least_direct_gap_with_spin_orbit_eV": 2.2}, "ground_state": {"method": "r²SCAN+rVV10", "program": "dft", "energy_above_hull_meV_per_atom": 30, "band_gap_eV": 1.44, "band_gap_with_spin_orbit_eV": 1.3, "magnetic_order": "none"}, "run_times": {"this_property": ["HSE06 single point with band energies (8 atoms, 90 k-points, bands at 2 k-points): 1.8 min on 16 vCPUs (Intel Xeon).", "HSE06 single point (8 atoms, 16 k-points): 11 s on 16 vCPUs (Intel Xeon).", "HSE06+SOC single point (8 atoms, 16 k-points): 85 s on 16 vCPUs (Intel Xeon).", "Together these used 54 vCPU-minutes."]}}